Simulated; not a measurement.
{"formula": "Na2Cr2NpS6", "space_group": "C2/m", "property": "magnetic ordering temperature, exchange couplings and magnons", "method": {"name": "r²SCAN fit to collinear orders' energies, with a classical Monte Carlo", "program": "The DFT code and UppASD 6.0.2", "known_error": "On insulators in our tests, it came within a quarter of the measured ordering temperature for 8 of 17, and was mostly too high."}, "notes": ["These values belong to the calculated collinear order, which may well not be the real one, and another order would have others.", "The couplings are from the energies of collinear orders, with the relaxed crystal held. 23 runs were made, in cells of up to 22 atoms. The k-meshes have 24 to 45 points.", "The Curie–Weiss temperature is much rougher than an ordering temperature, and can have the wrong sign where couplings compete.", "With the same couplings, quantum spins S would have mean-field and Curie–Weiss temperatures (S + 1)/S times as large as these classical ones.", "For Cr, Mn, Fe and Ni, r²SCAN's couplings are about 1.2 to 2.2 times too strong (judging by Alaei et al., arXiv:2504.15764). Classical spins order too low, which partly hides that in the temperature.", "The remaining notes are on the crystal's structure and ground state.", "A partly filled 5f shell has several states in r²SCAN, and a calculation can end in one that is up to 0.1 eV per atom above the lowest, with another gap and another ranking of the magnetic orders.", "The ground state's moments on neptunium are the spins alone, without the orbital moments that spin–orbit coupling brings. The real moments on neptunium, and their order, may be quite different, or they may vanish.", "r²SCAN puts the filled 5f levels of neptunium too high and the empty ones too low, so the real gap may be much wider than r²SCAN's.", "r²SCAN can choose the wrong magnetic order, or give one to a crystal that really has none."], "caution": "Some of these results are doubtful; see the notes after them.", "structure": {"cell": {"a": 6.256, "b": 11.022, "c": 7.034, "beta": 107.03}, "sites": [["Na", "4g", 0, 0.1624, 0], ["Cr", "4h", 0, 0.3333, 0.5], ["Np", "2c", 0, 0, 0.5], ["S", "4i", 0.2927, 0, 0.2907], ["S", "8j", 0.2452, 0.182, 0.7056]], "relaxed_in": "r²SCAN", "starting_structure": "a calculated one from the Alexandria database"}, "values": {"neel_temperature_K": null}, "ground_state": {"method": "r²SCAN", "program": "dft", "energy_above_hull_meV_per_atom": 12, "magnetic_order": "antiferromagnetic"}, "notes_on_the_results": {"notes": ["The fit is too poor for any of the figures below to be given as a value. Such a misfit comes from couplings of more than two spins, from orbitals that are filled differently in different orders, or from longer couplings than could be fitted.", "They are fitted to E = −Σ J e·e over pairs of unit vectors, so a positive J favours parallel spins. There are 8 couplings, out to 7.0 Å, which take in those of longer bonds. Of the couplings, 5 are too small to tell from none, and taken as none. The fit has no separate term for 2 bonds within that reach, the shortest at 6.34 Å, so their couplings are either missing or taken in by others. The fit misses the energies by 13 meV per spin, where those energies span 71 meV per spin. The spins are Cr 3.0 and Np 3.0 μB, by the orders' net moments. Spin–orbit coupling is left out, and the functional describes the f moments of Np badly, so what follows may be far from the truth.", "The chief couplings in meV, each with the first atom's number of such neighbours and how their spins lie: Cr–Cr −11.7 (2 at 3.63 Å, parallel), +49.1 (1 at 3.68 Å, opposed); Cr–Np +12.0 (2 at 3.63 Å, half opposed).", "All of one atom's couplings add up to: Cr −72.4, Np 0.00 meV. In such a sum each counts as positive where it favours this order. In the model, parallel spins lie 49 meV per spin below this order, with the structure held.", "Cooled in UppASD, the model ends in a spiral or canted state, 64 meV per spin below this order. In that state the Cr–Np pairs at 3.63 Å that are opposed in this order have a mean cosine of +1.00, and the Cr–Cr pairs at 3.68 Å that are opposed in this order have a mean cosine of +1.00.", "In a classical Monte Carlo (UppASD) the cooled state orders at 110 K, against 332 K in mean field. That state isn't the collinear order that was calculated. In one direction its order has next to no stiffness, since its layers or chains are hardly coupled or since couplings cancel, and a lone layer or chain of such spins never quite orders. So the Monte Carlo's figure is only an estimate: the temperature at which the order spreads across the finite sample that was simulated, or across one of its layers. Whether and where the real crystal orders would depend on its anisotropy and on quantum fluctuations, which are left out. The Curie–Weiss temperature is +191 K for these classical spins."]}, "run_times": {"this_property": ["r²SCAN single point, 15 runs (spin-polarised): from 21 s (11 atoms, 45 k-points) to 3.5 min (22 atoms, 24 k-points) on 4 vCPUs, summing to 22 min.", "r²SCAN single point, 8 runs (22 atoms, 24 k-points, spin-polarised): 25 s to 4.9 min each on 16 vCPUs, summing to 15 min.", "UppASD, classical Heisenberg Monte Carlo temperature scan with the model's ground state (6 spins and 14 couplings per cell, supercells of some thousands of spins): 34 s on 16 vCPUs (Intel Xeon).", "Together these used 5.7 vCPU-hours."]}}